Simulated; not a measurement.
{"formula": "Gd3Sc5O12", "space_group": "Ia-3d", "property": "barrier to an ion's migration", "of": {"ion": "O", "charge": -2, "mechanism": "interstitial", "path": "the easiest"}, "method": {"name": "a search for hops in the learned potential PET-OMat, which gave no path to be calculated in r²SCAN", "program": "UPET 0.3.1 and ASE 3.30", "known_error": "For insulators' own interstitials we have compared only four barriers with measurements, and plain r²SCAN was 0.2 to 0.4 eV too low for F in three fluorites, and 0.06 for Ag in AgBr; none of those tests was on a magnet."}, "notes": ["Within one search, any second potential only recalculates the energies, with no atom moved, and its figures aren't given here.", "The remaining notes are on the crystal's structure and ground state.", "The gap in r²SCAN is typically 20 to 30% too narrow, by our tests.", "r²SCAN can choose the wrong magnetic order, or give one to a crystal that really has none."], "caution": "The crystal's structure or ground state is in some doubt; see the notes after the results.", "structure": {"cell": {"a": 12.865}, "sites": [["Gd", "24c", 0.125, 0, 0.25], ["Sc", "16a", 0, 0, 0], ["Sc", "24d", 0.375, 0, 0.25], ["O", "96h", 0.0248, 0.059, 0.6516]], "relaxed_in": "r²SCAN", "starting_structure": "a calculated one from the Alexandria database"}, "values": {"barrier_eV": null}, "ground_state": {"method": "r²SCAN", "program": "dft", "energy_above_hull_meV_per_atom": 91, "magnetic_order": "antiferromagnetic", "kind_of_order_is_decided_in_this_method": false}, "notes_on_the_results": {"notes": ["No barrier is given, since in the learned potential PET-OMat the atoms round the interstitial rearrange too far for it to be followed from site to site, which can be a sign that the crystal itself is unstable. That rests on structures that the potential relaxed and DFT didn't.", "The remaining notes are on the crystal's structure and ground state.", "The magnetic order is undecided, since the lowest states are too close to rank with confidence.", "The gap depends on the order: in r²SCAN and on the same k-points, another state, with a net moment of 7.0 μB per formula unit, has a gap that is 0.07 eV narrower."]}, "run_times": {"this_property": ["The learned potential PET-OMat, relaxations and nudged elastic bands for an interstitial's hops, unfinished (81 atoms): 3.6 min on 16 vCPUs (AMD EPYC)."]}}